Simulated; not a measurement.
{"formula": "Hg3SnO2F6", "space_group": "P-3m1", "property": "refractive index and optical absorption", "method": {"name": "r²SCAN+rVV10 by independent particles, moved to HSE06's gap, without excitons, local fields, phonons or spin–orbit coupling", "program": "dft", "known_error": "In our tests on 54 crystals with direct gaps over 1.2 eV, it missed the refractive index measured below the gap by 3% on average, while Abbe numbers were about a quarter too high, and absorption near the edge was often only half the measured."}, "notes": ["Local fields would lower the index and the absorption most for light polarised perpendicular to its layers. In our tests on four layered semiconductors, that index less the one within the layers was 0.2 to 0.6 too high, so a large birefringence may be half the real one, and a small one many times too small or of the wrong sign. If p, d or f levels of Hg form a band edge, spin–orbit coupling mixes them, which can brighten a weak or forbidden transition, though not one that parity forbids, and can shrink the spread between polarisations.", "The onsets share the error of HSE06's gap. In our tests on 31 oxides and halides of Zn, Cd, Ga, In, Ge, Sn or Sb, HSE06's gap was nearly always narrower than the measured one, by 0.55 eV on average.", "The remaining notes are on the crystal's structure and ground state.", "The gap of a halide in r²SCAN+rVV10 is typically 25 to 35% too narrow, by our tests."], "caution": "Some of these results are doubtful; see the notes after them.", "structure": {"cell": {"a": 6.842, "c": 5.15}, "sites": [["Hg", "3e", 0.5, 0, 0], ["Sn", "1b", 0, 0, 0.5], ["O", "2d", "1/3", "2/3", 0.1108], ["F", "6i", 0.1367, 0.8633, 0.7186]], "relaxed_in": "r²SCAN+rVV10", "starting_structure": "a calculated one from the Alexandria database"}, "values": {"refractive_index_at_long_wavelengths": 1.71, "electronic_permittivity": 2.93, "refractive_index_at_589_nm": 1.74, "refractive_index_at_589_nm_by_polarisation": {"across c": 1.8, "along c": 1.63}, "birefringence_at_long_wavelengths": 0.153, "birefringence_at_589_nm": 0.171, "abbe_number": 28, "onset_of_direct_absorption_at_1_per_μm_eV": 3.61, "onset_above_band_gap_eV": 0.22, "onset_of_direct_absorption_at_10_per_μm_eV": 5.66, "direct_absorption_at_589_nm_per_μm": 0, "efficiency_of_an_ideal_solar_cell_0.5_μm_thick_by_direct_absorption_percent": 0.8}, "ground_state": {"method": "r²SCAN+rVV10", "program": "dft", "energy_above_hull_meV_per_atom": 0, "magnetic_order": "none"}, "notes_on_the_results": {"notes": ["Every transition is moved up by 1.12 eV, which makes the least direct gap 3.53 eV, as in HSE06. The band gap in HSE06 is 3.39 eV, and without phonons nothing is absorbed between the two.", "The transition across r²SCAN+rVV10's least direct gap, at Γ, is forbidden or nearly so: its Kane energy 2|p|²/m is under 0.01 eV. The first transition at that point whose mean Kane energy is 1 eV or more lies 2.12 eV higher.", "Some polarisation reaches 1 per μm at 3.59 eV, and at 3.71 eV all of them do, a spread of 0.11 eV. By axis, it is first reached at 3.59 eV across c and 3.71 eV along c.", "Up to 11 eV, the mean ε₂, smoothed by 0.1 eV, has peaks of 2.6 at 6.1 eV, 2.9 at 6.6 eV and 2.9 at 9.4 eV.", "Spin–orbit coupling, which is left out, narrows the least direct gap by 0.21 eV, and may move the onsets by as much.", "The remaining notes are on the crystal's structure and ground state.", "The crystal's relaxation began in space group C2/m with 12 atoms in the primitive cell, and ended within 0.03 Å of the higher symmetry of space group P-3m1."]}, "run_times": {"this_property": ["HSE06 single point with band energies (12 atoms, 50 k-points, bands at 4 k-points): 18 s on 16 vCPUs (AMD EPYC).", "r²SCAN+rVV10 single point with independent-particle optics (12 atoms, 80 k-points, 20-point k-mesh for the optics, 107 bands, k·p interpolation between the k-points): 38 s on 4 vCPUs (AMD EPYC).", "r²SCAN+rVV10 single point with independent-particle optics (12 atoms, 80 k-points, 1 k-point for the optics, 19 empty bands): 19 s on 4 vCPUs (AMD EPYC).", "Together these used 8.6 vCPU-minutes."]}}